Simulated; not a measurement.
{"formula": "RbNa2GaI4", "space_group": "P2/m", "property": "band gap", "method": {"name": "HSE06, without phonons or spin–orbit coupling, but for the values that name the coupling", "program": "dft", "known_error": "In our tests on 31 oxides and halides of Zn, Cd, Ga, In, Ge, Sn or Sb, HSE06's gap was nearly always narrower than the measured one, by 0.55 eV on average."}, "notes": ["HSE06's band edges were sought on its k-mesh, at points where the ground state's bands lie at or near their edges, and where its own levels pointed to a narrower gap. So a place that symmetry doesn't fix is usually taken from those bands, and is only rough.", "The change that spin–orbit coupling makes to the gap is from HSE06 made self-consistent with it.", "Coordinates of k are in the reciprocal axes of the conventional cell."], "values": {"band_gap_eV": 3.64, "gap_type": "indirect", "valence_top_at": "near k = (0.21, 0.07, 0.43)", "conduction_bottom_at": "zone-boundary point k = (0.5, 0, 0)", "least_direct_gap_eV": 3.71, "least_direct_gap_at": "zone-boundary point k = (0, 0, 0.5)", "band_gap_with_spin_orbit_eV": 3.53, "least_direct_gap_with_spin_orbit_eV": 3.59}, "structure": {"cell": {"a": 8.121, "b": 4.673, "c": 8.285, "beta": 108.92}, "sites": [["Rb", "1a", 0, 0, 0], ["Na", "1f", 0, 0.5, 0.5], ["Na", "1g", 0.5, 0, 0.5], ["Ga", "1e", 0.5, 0.5, 0], ["I", "2m", 0.2574, 0, 0.7326], ["I", "2n", 0.272, 0.5, 0.2777]], "relaxed_in": "r²SCAN+rVV10", "starting_structure": "a calculated one from the Alexandria database"}, "ground_state": {"method": "r²SCAN+rVV10", "program": "dft", "energy_above_hull_meV_per_atom": 79, "band_gap_eV": 3.21, "band_gap_with_spin_orbit_eV": 3.11, "magnetic_order": "none"}, "run_times": {"this_property": ["HSE06 single point with band energies, 2 runs (8 atoms): 12 s (12 k-points, bands at 3 k-points) and 22 s (16 k-points, bands at 5 k-points) on 16 vCPUs (Intel Xeon).", "HSE06+SOC single point with band energies (8 atoms, 12 k-points, bands at 3 k-points): 95 s on 16 vCPUs (Intel Xeon).", "Together these used 34 vCPU-minutes."]}}